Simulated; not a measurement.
{"formula": "SrAgIn2", "space_group": "Cmcm", "property": "electric field gradients and quadrupole couplings", "method": {"name": "r²SCAN", "program": "dft", "known_error": "In our tests on 74 crystals, 83 quadrupole couplings of various elements lay typically 10% from the measured ones, and within 25% four times in five, though small ones can be far off."}, "notes": ["The gradients are for atoms at rest. Vzz is the tensor's principal value of largest size. A coupling is the size of eQVzz/h, for the isotope's tabulated quadrupole moment Q (Stone, IAEA, INDC(NDS)-0833, 2021).", "Spin–orbit coupling is left out, which can move the gradients at and beside In. In our tests it moved some heavy elements' by next to nothing, and Bi's in Bi₂Se₃ by over half."], "caution": "Some of these results are doubtful; see the notes after them.", "structure": {"cell": {"a": 4.816, "b": 11.277, "c": 7.664}, "sites": [["Sr", "4c", 0, 0.0781, 0.25], ["Ag", "4c", 0, 0.7902, 0.25], ["In", "8f", 0, 0.364, 0.0552]], "relaxed_in": "r²SCAN", "starting_structure": "a calculated one from the Alexandria database"}, "values": {"sites": {"Sr": {"Vzz_1e21_V_per_m2": 2.98, "asymmetry": 0.22, "isotope": "87Sr", "quadrupole_coupling_size_MHz": 21.9, "highest_NQR_line_MHz": 3.64}, "Ag": {"Vzz_1e21_V_per_m2": -3.19, "asymmetry": 0.99}, "In": {"Vzz_1e21_V_per_m2": 6.94, "asymmetry": 0.86, "Vzz_axis": "at 47° to its shortest bond (to Ag)", "isotope": "115In", "quadrupole_coupling_size_MHz": 130, "highest_NQR_line_MHz": 20.2}}}, "ground_state": {"method": "r²SCAN", "program": "dft", "energy_above_hull_meV_per_atom": 23, "magnetic_order": "none"}, "notes_on_the_results": {"notes": ["By Löwdin's projections, In's p orbital along the axis of Vzz holds 0.68 electrons, and the two across it 0.80 each on average. These counts move charge from anions to cations, so they compare only between sites with like neighbours, and to about 0.03 electron. In our tests an imbalance of under 0.2 electron followed the gradient poorly.", "At Sr and Ag, a coarser mesh of k-points may change the gradient by up to a quarter, or by 0.04 × 10²¹ V/m² where it is small.", "Where the asymmetry is near 1, Vzz's sign and axis say little."]}, "run_times": {"this_property": ["r²SCAN single point with electric field gradients, 2 runs (8 atoms): 17 s (960 k-points) and 28 s (1,944 k-points) on 16 vCPUs (AMD EPYC).", "r²SCAN single point (8 atoms, 540 k-points): 40 s on 4 vCPUs (AMD EPYC).", "Together these used 15 vCPU-minutes."]}}